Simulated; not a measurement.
{"series": "Core levels after a step on TiN(111), with a full layer of NH in the places of the next N: HfL₄ binds at N–H and loses L as HL", "what_changes": "the ligand L", "about": "These values are gathered from the members' own records, and the series may have further members that aren't given here. A pair of members is compared in the methods that have both. The methods disagree on it if two put it in opposite orders, each by more than any stated margin, and it's otherwise too close to tell if one is within that margin. Signs are counted likewise. A percentage is null where the mean size is within the margin. Agreement between methods doesn't show that they're right.", "quantities": [{"quantity": "Hf 4f7/2 binding energy from the Fermi level, in eV", "methods_and_checks": ["Plane-wave PAW DFT in VASP 6.6.1, as the difference of total energies with and without a core hole, corrected on a surface for the hole's periodic images. Each functional takes the same structure, which r²SCAN+rVV10 in our DFT code relaxed, mostly from a learned potential's proposal. Each element's binding energies are tied to one measured line, so the functionals' agreement on their size shows little, and it's their changes between members that test them. The runs have a frozen core, and on our test molecules r²SCAN's 2p shifts of Al, Si, P and S were on average 6 to 7% larger than all-electron PySCF's, by up to 0.6 eV, and some metals' were off by as large a share or more. A small shift whose initial- and final-state parts nearly cancel can be off by a larger one. A member with unlike atoms of an element gives the sort that its note names. Unless the quantity names an element, that atom can be of another element from one member to the next, as the one that binds comes first. Outside metals each face has its own zero, its vacuum level, so a change of binding energy between faces includes that of their potentials, and spectra wouldn't show it as it stands. Members can differ in their site and coverage, and their own records have the known errors."], "members": [{"member": "Cl", "note": "4f7/2 of Hf in Cl3Hf, bonded to 3 Cl, and to 3 N of the surface; its sort is unchecked against measurements", "r²SCAN": 16.22, "RPBE": 15.95, "PBEsol": 15.82}, {"member": "NMe₂", "note": "4f7/2 of Hf in C6H18HfN3, bonded to 3 N, and to 3 N of the surface; its sort is unchecked against measurements", "r²SCAN": 15.65, "RPBE": 15.42, "PBEsol": 15.26}], "agreement": {"margin": 0.1, "all methods": {"on_each_member's_sign": {"agree": 2, "disagree": 0}, "on_each_pair's_order": {"agree": 1, "disagree": 0}}, "RPBE against r²SCAN": {"on_each_member's_sign": {"agree": 2, "disagree": 0}, "on_each_pair's_order": {"agree": 1, "disagree": 0}, "mean_difference": -0.25, "mean_absolute_difference_as_percent_of_the_mean_size": 1.6, "mean_absolute_difference_in_changes_between_members_as_percent_of_their_mean_size": 7.0}, "PBEsol against r²SCAN": {"on_each_member's_sign": {"agree": 2, "disagree": 0}, "on_each_pair's_order": {"agree": 1, "disagree": 0}, "mean_difference": -0.395, "mean_absolute_difference_as_percent_of_the_mean_size": 2.5, "mean_absolute_difference_in_changes_between_members_as_percent_of_their_mean_size": 1.8}}}, {"quantity": "shift from the substrate's own line, of a surface atom that the species has changed, in eV", "methods_and_checks": ["Plane-wave PAW DFT in VASP 6.6.1, as the difference of total energies with and without a core hole, corrected on a surface for the hole's periodic images. Each functional takes the same structure, which r²SCAN+rVV10 in our DFT code relaxed, mostly from a learned potential's proposal. Each element's binding energies are tied to one measured line, so the functionals' agreement on their size shows little, and it's their changes between members that test them. The runs have a frozen core, and on our test molecules r²SCAN's 2p shifts of Al, Si, P and S were on average 6 to 7% larger than all-electron PySCF's, by up to 0.6 eV, and some metals' were off by as large a share or more. A small shift whose initial- and final-state parts nearly cancel can be off by a larger one. A member with unlike atoms of an element gives the sort that its note names. Unless the quantity names an element, that atom can be of another element from one member to the next, as the one that binds comes first. Outside metals each face has its own zero, its vacuum level, so a change of binding energy between faces includes that of their potentials, and spectra wouldn't show it as it stands. Members can differ in their site and coverage, and their own records have the known errors."], "members": [{"member": "Cl", "note": "1s of surface N bonded to 3 Ti, and to Hf of the species; its sort is unchecked against measurements", "r²SCAN": -1.23, "RPBE": -1.23, "PBEsol": -1.23}, {"member": "NMe₂", "note": "1s of surface N bonded to 3 Ti, and to Hf of the species; its sort is unchecked against measurements", "r²SCAN": -1.34, "RPBE": -1.34, "PBEsol": -1.33}], "agreement": {"margin": 0.1, "all methods": {"on_each_member's_sign": {"agree": 2, "disagree": 0}, "on_each_pair's_order": {"agree": 0, "disagree": 0, "too_close_to_tell": 1}}, "RPBE against r²SCAN": {"on_each_member's_sign": {"agree": 2, "disagree": 0}, "on_each_pair's_order": {"agree": 1, "disagree": 0}, "mean_difference": 0.0, "mean_absolute_difference_as_percent_of_the_mean_size": 0.0, "mean_absolute_difference_in_changes_between_members_as_percent_of_their_mean_size": 0.0}, "PBEsol against r²SCAN": {"on_each_member's_sign": {"agree": 2, "disagree": 0}, "on_each_pair's_order": {"agree": 0, "disagree": 0, "too_close_to_tell": 1}, "mean_difference": 0.005, "mean_absolute_difference_as_percent_of_the_mean_size": 0.4, "mean_absolute_difference_in_changes_between_members_as_percent_of_their_mean_size": 9.1}}}]}